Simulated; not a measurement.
{"property": "charge levels of a point defect", "host": "α-Al₂O₃", "formula": "Al2O3", "space_group": "R-3c", "defect": "Zr on a site of Al", "symbol": "Zr_Al", "method": "The defects' values and the gaps are calculated by DFT, and not measured. The main ones are the hybrid HSE06's, with PBE0's and r²SCAN's beside them where those were obtained. The program is the DFT code, a plane-wave PAW code, at 420 eV, with one mean-value k-point in each supercell. In every functional the cell is held at r²SCAN's lattice, and the host's sites and the distances between them are r²SCAN's. At each charge r²SCAN relaxed many starts in the small cell (sites, bonds made or broken, spins and random moves), and the best of those in the main cell. HSE06 then relaxed the best few at the charges that might be stable, with further starts where a carrier might settle on one atom. PBE0, whose gap is wider, relaxed HSE06's lowest states again. Charged cells have Kumagai and Oba's correction (Phys. Rev. B 89, 195205), by our own code, with the static permittivity. Band edges are the perfect crystal's in the same functional, a hybrid's from a coarse mesh plus r²SCAN's change to a fine one, and they aren't shifted to the measured gap. As a check of the size, r²SCAN's lowest structures were relaxed again in the large cell. There is no spin–orbit coupling, dispersion term or vibrational energy. Each run's spin is collinear and fixed. Open shells with no net spin were tried only on dangling bonds in a covalent crystal, or where some moments had turned over by themselves. Holes on separate anions were mostly tried only with parallel spins, so their net spin is undecided.", "known_error": "Against 60 measured levels of pairs, most of them in Si and none a deep one in an oxide, this method's HSE06 missed by 0.09 eV on average and by at most 0.42, so close levels or spins may be in the wrong order, and 14 of the 60 came out metastable or at or beyond a band's edge. Against 18 measured binding energies HSE06 missed by 0.21 eV on average and by at most 0.74, nearly always binding too strongly. Other functionals' values weren't checked against measurements. Levels in wide-gap oxides and nitrides are probably less sure, since they move with the share of exact exchange. The large cell moved about 95% of r²SCAN's levels and bindings by 0.09 eV or less, though it tends to move a layered host's further. Searching 61 defects again, with three times the random moves, found a lower state in HSE06 for 5 of them, by 0.2 to 0.5 eV, and at 7 of 183 stable charges.", "definitions": "Each charge has the lowest sites, shape and spin that were found for it, so a level may join states on unlike sites. Levels are thermodynamic. Stable charges, structures and unlabelled values are HSE06's. A level at or just beyond an edge is of a localised state, and may lie inside the real gap, above all where HSE06's is too narrow. Another functional's values are for the same charges, from its own valence band, and may lie outside its own gap. They're left out where no such state was obtained in it, or its lowest isn't counted. A state isn't counted if a carrier has over 30% of its weight spread on the far half of the atoms, so shallow, hydrogen-like levels are missing, and such a donor or acceptor shows as charged across the gap. Nor is one in which the host breaks down at an extreme charge, by joining its anions with more holes than the parts bring or by further atoms leaving their sites, though most that have a milder charge's shape do count, as do most pairs with v_O at +2. Such states weren't searched in full. A state's energy is its cell's less the perfect cell's, with its electrons exchanged at the valence band's top and no reservoir for its atoms. Its nearest atoms are in Å from its middle. An atom's moment is the spin in its share of the cell, which can be a neighbour's dangling bond's. A small v is a vacancy.", "notes_with_values_in_HSE06_unless_they_name_another_method": ["Some of these results are doubtful; see the notes after them."], "band_gap_eV": {"HSE06": 8.11, "PBE0": 8.86, "r2SCAN": 7.14}, "stable_charges_in_HSE06": [1, 0, -1], "charge_transition_levels": [{"transition": "(+1/0)", "above_valence_band_eV": {"HSE06": 6.14, "PBE0": 6.52, "r2SCAN": 5.41, "r2SCAN_in_the_large_cell": 5.41}, "below_conduction_band_in_HSE06_eV": 1.97}, {"transition": "(0/-1)", "above_valence_band_eV": {"HSE06": 7.37, "PBE0": 7.77, "r2SCAN": 6.57, "r2SCAN_in_the_large_cell": 6.56}, "below_conduction_band_in_HSE06_eV": 0.73}], "states": [{"method": "HSE06", "charge": 1, "stable_for_fermi_levels_eV": [0.0, 6.14], "net_spin_μB": 0, "structure": "One Zr lies on a 6-fold site of Al, with 6 O at 1.97 to 2.14 Å.", "energy_eV": {"HSE06": -3651.262}, "of_which_Kumagai_Oba_correction_eV": 0.32, "nearest_atoms": ["Zr 0.00 0.00 0.00", "O 1.84 -0.10 0.72", "O -1.00 -1.54 0.72", "O -0.83 1.64 0.72", "O 0.79 -1.28 -1.52", "O -1.50 -0.04 -1.52", "O 0.72 1.32 -1.52"]}, {"method": "HSE06", "charge": 0, "stable_for_fermi_levels_eV": [6.14, 7.37], "net_spin_μB": 1, "structure": "One Zr lies on a 6-fold site of Al, with 6 O at 1.99 to 2.19 Å. Its largest moments, in μB, are 0.69 on Zr.", "energy_eV": {"HSE06": -3645.125}, "of_which_Kumagai_Oba_correction_eV": 0, "nearest_atoms": ["Zr 0.00 0.00 0.00", "O -0.80 1.66 0.75", "O -1.01 -1.65 0.75", "O 1.94 -0.17 0.75", "O -1.50 -0.10 -1.57", "O 0.83 -1.31 -1.52", "O 0.79 1.32 -1.56"]}, {"method": "HSE06", "charge": -1, "stable_for_fermi_levels_eV": [7.37, 8.11], "net_spin_μB": 2, "structure": "One Zr lies on a 6-fold site of Al, with 6 O at 2.12 to 2.23 Å. Its largest moments, in μB, are 1.30 on Zr, 0.11 on O, 0.11 on O and 0.11 on O.", "energy_eV": {"HSE06": -3637.753}, "of_which_Kumagai_Oba_correction_eV": 0.035, "nearest_atoms": ["Zr 0.00 0.00 0.00", "O 1.98 -0.14 0.74", "O -1.11 -1.64 0.74", "O -0.87 1.79 0.74", "O 0.74 1.36 -1.61", "O -1.55 -0.04 -1.60", "O 0.81 -1.32 -1.61"]}, {"method": "HSE06", "charge": -2, "stable_for_fermi_levels_eV": null, "net_spin_μB": 3, "structure": "One Zr lies on a 6-fold site of Al, with 6 O at 2.14 to 2.29 Å. Its largest moments, in μB, are 1.64 on Zr, 0.15 on O, 0.15 on O and 0.15 on O.", "energy_eV": {"HSE06": -3629.293}, "of_which_Kumagai_Oba_correction_eV": 0.389}, {"method": "HSE06", "charge": -3, "stable_for_fermi_levels_eV": null, "net_spin_μB": 2, "structure": "One Zr lies on a 6-fold site of Al, with 6 O at 2.13 to 2.24 Å and 3 Al at 2.63 to 2.68 Å. Of the host's other atoms, these have drawn together: Al–Al from 3.85 to 2.63 Å. Of the host's other atoms, these have drawn apart: O–Al from 1.97 to 2.70 Å, O–Al from 1.97 to 2.56 Å and O–Al from 1.97 to 2.69 Å. Its largest moments, in μB, are 1.12 on Zr, 0.14 on O and 0.10 on O.", "energy_eV": {"HSE06": -3621.237}, "of_which_Kumagai_Oba_correction_eV": 1.014}, {"method": "HSE06", "charge": -4, "stable_for_fermi_levels_eV": null, "net_spin_μB": 1, "structure": "One Zr lies on a 6-fold site of Al, with 6 O at 2.16 to 2.33 Å and 4 Al at 2.55 to 2.75 Å. Of the host's other atoms, these have drawn together: Al–Al from 3.85 to 2.58 Å. Of the host's other atoms, these have drawn apart: O–Al from 1.97 to 2.73 Å, O–Al from 1.97 to 2.80 Å, O–Al from 1.97 to 2.60 Å and O–Al from 1.97 to 2.75 Å. Its largest moments, in μB, are 0.56 on Zr.", "energy_eV": {"HSE06": -3612.784}, "of_which_Kumagai_Oba_correction_eV": 2.04}], "search": {"charges_tried": [-5, -4, -3, -2, -1, 0, 1], "r2SCAN_relaxations_in_the_small_cell": 441, "r2SCAN_relaxations_in_the_main_cell": 44, "HSE06_relaxations": 15}, "host_crystal": {"lattice": "relaxed in r²SCAN", "primitive_cell_Å": ["-4.7587 0.0000 0.0000", "2.3794 -4.1212 0.0000", "-2.3794 1.3737 4.3315"], "atoms_Å": ["Al -4.7587 0.0000 1.9243", "Al 0.0000 -2.7474 2.4072", "Al -2.3794 -1.3737 0.2415", "Al -2.3794 -1.3737 4.0901", "O -3.3008 0.0000 3.2487", "O -1.4579 -2.7474 1.0829", "O -3.1083 -2.8586 3.2487", "O -1.6504 0.1112 1.0829", "O -0.7289 -1.2626 3.2487", "O -4.0298 -1.4849 1.0829"], "static_permittivity_in_r2SCAN_xx_yy_zz": [9.3, 9.3, 11.3], "supercells": {"small": {"atoms": 80, "nearest_image_Å": 9.5}, "main": {"atoms": 190, "nearest_image_Å": 12.7, "matrix": [[-2, -3, -1], [0, 2, -1], [3, 0, -1]], "k_point": [0.23, -0.23, -0.25]}, "large": {"atoms": 380, "nearest_image_Å": 16.1}}}, "notes_on_the_results": {"notes_with_values_in_HSE06_unless_they_name_another_method": ["Zr_Al(-3) has a state in which atoms of the host have left their sites to take the further electrons, which isn't counted. It would lie under the more positive charges for a Fermi level above 8.06 eV.", "Zr_Al(-2) has a state in which atoms of the host have left their sites to take the further electrons, which isn't counted. It would lie under the more positive charges for a Fermi level above 8.03 eV."]}, "run_times": ["search of many r²SCAN relaxations, four at a time, in the small cell, 7 runs (80 atoms): 520 to 1,538 s each on 16 vCPUs (AMD EPYC).", "r²SCAN relaxation, in the main cell, 45 runs: 32 to 283 s each on 8 vCPUs (AMD EPYC).", "HSE06 band edges, in the primitive cell (10 atoms): 9 s on 32 vCPUs (AMD EPYC).", "r²SCAN band edges, in the primitive cell, 2 runs (10 atoms): 8 to 29 s each on 32 vCPUs (AMD EPYC).", "HSE06 relaxation, in the main cell, 16 runs: 5 to 16 s each on one H100.", "r²SCAN relaxation, in the large cell: 32 s on 32 vCPUs (AMD EPYC).", "r²SCAN relaxation, in the large cell, 6 runs: 5 to 10 s each on one H100.", "PBE0 relaxation, in the main cell, 7 runs: 6 to 11 s each on one H100.", "PBE0 band edges, in the primitive cell (10 atoms): 10 s on 32 vCPUs (AMD EPYC)."]}